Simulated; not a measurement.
{"title": "The residual resistivity of PtSi (MnP type) with Si on sites of Pt, 3.0 for each 100 of all its sites, which is 6% of its Pt sites", "composition, at.%": {"Si": 53.0, "Pt": 47.0}, "the perfect crystal": "PtSi (MnP type), Pnma (62)", "series": ["The residual resistivity of PtSi (MnP type) with Si on sites of Pt", "The residual resistivity of PtSi (MnP type) with defects, about 3 for each 100 of all the crystal's sites", "The residual resistivity of silicides with Si on sites of the other element, about 3 for each 100 of all the crystal's sites"], "method": "The Kubo–Greenwood formula, summed by our own script on the levels and velocities of plane-wave PAW DFT in VASP 6.6.1, in r²SCAN, PBEsol and LDA, all on structures that PBEsol relaxed at 400 eV on 2×2×2 k-points. Each method has one self-consistent run on each cell, on 8 other inequivalent k-points, at 400 eV, with a Gaussian smearing of 0.1 eV and the PBE PAW datasets Si and Pt. The runs have no spin, and no moments were tried. A periodic cell conducts perfectly by itself, so each one's conductivity, as a mean over directions, was summed with an added scattering rate η of 0.1 to 0.5 eV (a Lorentzian's half width), and fitted to 1/(ρ + aη) + cη. The result is the cells' mean ρ, and the extrapolation is our own. The atoms are at rest, so it leaves out phonons, as well as grain boundaries, surfaces, spin–orbit coupling and localisation beyond the cell.", "structures found by": "Three supercells of different shapes each had 100 Si and 100 Pt sites. In each, 6 random Pt atoms were replaced by Si. Each cell was shaken and relaxed on the learned potential PET-MAD, and PBEsol then relaxed its atoms and its cell. The disorder is frozen in, and wasn't annealed. We didn't calculate whether the crystal would hold so much, or would hold it in this form, so a real film may instead have other defects, clusters or a second phase.", "our tests": "We compared about 680 of our results with about 3 defects for each 100 sites, in PBEsol, with the dilute limit by another method and program, which they needn't match exactly. In hosts with ample carriers, about 530 defects with no spin gave a median of 0.99 times that limit, with four fifths between 0.78 and 1.22 times, and all between 0.3 and 2.5. Another 70 weak scatterers, whose limit is under 5 µΩ·cm, gave 0.8 to 2.3 times, and 34 that were run with spin 0.2 to 1.9. In semimetals and other hosts with few carriers, 46 gave 0.1 to 3.3 times. That leaves out the cases that we call unresolved and ten whose guests lay in another place, and no larger amount was compared. The functionals share these errors, so their spread is no bound on them.", "lab check": "This method narrowly passed its lab check on crystals. r²SCAN (or PBEsol, for three with moments) was off by a factor of 1.32 on average, where our limit for passing is 1.35, against the measured residual resistivities of 21 crystals with 2 to 26% of vacancies or solutes. It gave 0.6 to 1.3 times the measured value, but 3.5 times for one nitride whose perfect crystal is unstable. It put in the right order all ten pairs that differ only in amount, and whose measured values differ by over 20%. None had interstitials or exchanged atoms, and none was of NiAl, TiN, Ru, Mo, Rh or Ir.", "doubts": ["Some of these results are doubtful; see the notes after them."], "results": {"r²SCAN": {"the residual resistivity, in µΩ·cm": 96.9, "the same from each cell alone, µΩ·cm": [106, 82.7, 102], "the same from η of 0.2 to 0.6 eV, µΩ·cm": 102, "the same for the perfect crystal, which should give zero, µΩ·cm": 2.2, "states at the Fermi level, per eV and atom": 0.25, "the perfect crystal's states there": 0.27}, "PBEsol": {"the residual resistivity, in µΩ·cm": 99.0, "the same from each cell alone, µΩ·cm": [109, 83.9, 104], "the same from η of 0.2 to 0.6 eV, µΩ·cm": 104, "the same for the perfect crystal, which should give zero, µΩ·cm": 2.8, "states at the Fermi level, per eV and atom": 0.26, "the perfect crystal's states there": 0.29}, "LDA": {"the residual resistivity, in µΩ·cm": 99.4, "the same from each cell alone, µΩ·cm": [110, 84.0, 104], "the same from η of 0.2 to 0.6 eV, µΩ·cm": 105, "the same for the perfect crystal, which should give zero, µΩ·cm": 2.9, "states at the Fermi level, per eV and atom": 0.27, "the perfect crystal's states there": 0.28}}, "the methods' range, as % of their mean": 3, "the resistivity over the number of defects for each 100 of all the sites, µΩ·cm": {"r²SCAN": 32, "PBEsol": 33, "LDA": 33}, "each element's rough share of the states at the Fermi level within the atoms' spheres, in r²SCAN, %": {"Si": 26, "Pt": 74}, "the relaxed cells, in PBEsol": {"density, g/cm³": 11.8, "the perfect crystal's density, g/cm³": 12.4, "swelling over the perfect crystal with as many sites, % by volume (unsure by 0.5 points or more)": 0.6, "the largest principal strain of any cell against the perfect crystal, at equal volumes, % (unsure by up to 2 points)": 1.0, "rms move of the atoms from their sites, Å": 0.15, "shortest and typical distance from an atom of the first element to the nearest of the second, Å": {"Pt–Pt": [2.76, 2.86], "Pt–Si": [2.32, 2.41], "Si–Si": [2.23, 2.82]}}, "the first cell": {"vectors, Å": [[5.574, 3.642, -11.839], [11.109, 7.253, 5.891], [5.61, -14.601, 0.008]], "atoms, Å": [["Si", 12.19, -10.05, -8.39], ["Si", 10.16, 6.3, -9.39], ["Si", 9.34, 4.57, -6.42], ["Si", 7.41, -11.84, 0.51], ["Si", 12.16, -6.44, -8.4], ["Si", 10.2, -8.35, 2.51], ["Si", 14.93, -6.4, -6.4], ["Si", 7.41, -8.2, 0.5], ["Si", 12.16, -2.81, -8.43], ["Si", 10.19, -4.71, 2.5], ["Si", 14.92, -2.73, -6.39], ["Si", 7.39, -4.55, 0.49], ["Si", 11.16, -6.57, 1.31], ["Si", 6.58, -2.85, -2.47], ["Si", 10.17, -0.94, -3.48], ["Si", 9.32, -2.73, -0.51], ["Si", 7.22, -0.95, -5.49], ["Si", 12.13, 0.84, -8.38], ["Si", 10.14, -1.03, 2.43], ["Si", 14.93, 0.93, -6.37], ["Si", 7.37, -0.88, 0.48], ["Si", 6.56, 0.84, -2.48], ["Si", 10.18, 2.65, -3.44], ["Si", 9.33, 0.91, -0.51], ["Si", 7.38, 2.74, -5.42], ["Si", 11.15, 0.86, -4.68], ["Si", 12.11, 4.47, -8.4], ["Si", 10.15, 2.66, 2.43], ["Si", 14.88, 4.58, -6.44], ["Si", 7.37, 2.73, 0.5], ["Si", 12.17, -10.14, -2.46], ["Si", 10.16, 6.27, -3.45], ["Si", 9.35, 4.56, -0.52], ["Si", 12.97, -8.23, -5.42], ["Si", 12.15, -10.15, 3.46], ["Si", 10.12, 6.34, 2.43], ["Si", 14.9, 8.23, -6.45], ["Si", 12.97, -8.31, 0.47], ["Si", 12.1, -6.46, -2.45], ["Si", 15.73, -4.72, -3.45], ["Si", 14.89, -6.4, -0.5], ["Si", 12.96, -4.59, -5.4], ["Si", 12.09, -6.46, 3.59], ["Si", 15.69, -4.62, 2.44], ["Si", 20.52, -2.76, -6.46], ["Si", 12.92, -4.49, 0.44], ["Si", 12.11, -2.78, -2.5], ["Si", 15.8, -1.18, -3.28], ["Si", 14.86, -2.8, -0.52], ["Si", 12.97, -1.0, -5.45], ["Si", 12.09, -2.85, 3.44], ["Si", 15.7, -1.05, 2.49], ["Si", 14.88, -2.76, 5.39], ["Si", 12.92, -0.91, 0.48], ["Si", 12.12, 0.86, -2.35], ["Si", 15.71, 2.43, -3.71], ["Si", 14.81, 0.87, -0.52], ["Si", 12.96, 2.87, -5.44], ["Si", 16.78, 0.44, -4.69], ["Si", 12.11, 0.82, 3.41], ["Si", 4.65, -4.73, -3.48], ["Si", 3.77, -6.33, -0.51], ["Si", 12.96, 2.77, 0.49], ["Si", 12.13, 4.51, -2.44], ["Si", 15.77, 6.25, -3.63], ["Si", 14.78, 4.69, -0.43], ["Si", 12.93, 6.41, -5.43], ["Si", 12.1, 4.47, 3.44], ["Si", 4.64, -0.99, -3.49], ["Si", 3.8, -2.7, -0.54], ["Si", 12.89, 6.45, 0.52], ["Si", 17.71, -6.38, -2.44], ["Si", 4.62, 2.68, -9.38], ["Si", 3.71, 1.11, -6.33], ["Si", 18.53, -4.62, -5.43], ["Si", 17.69, -6.47, 3.44], ["Si", 4.6, 2.73, -3.44], ["Si", 3.78, 0.95, -0.52], ["Si", 18.48, -4.56, 0.49], ["Si", 17.7, -2.71, -2.45], ["Si", 10.18, -8.29, -9.37], ["Si", 9.41, -10.05, -6.4], ["Si", 18.65, -1.08, -5.49], ["Si", 17.06, -0.43, -1.31], ["Si", 6.58, -10.11, -2.44], ["Si", 10.18, -8.24, -3.46], ["Si", 9.37, -10.01, -0.48], ["Si", 7.49, -8.23, -5.37], ["Si", 17.6, 1.51, -2.45], ["Si", 10.2, -4.66, -9.43], ["Si", 9.41, -6.4, -6.47], ["Si", 18.53, 2.74, -5.48], ["Si", 16.52, 3.21, -1.19], ["Si", 6.58, -6.51, -2.49], ["Si", 10.14, -4.56, -3.52], ["Si", 9.46, -6.36, -0.49], ["Si", 7.41, -4.56, -5.5], ["Si", 6.49, -2.47, -8.49], ["Si", 10.17, -1.01, -9.39], ["Si", 9.35, -2.72, -6.45], ["Si", 7.41, -0.88, -11.37], ["Si", 5.45, -0.66, -7.18], ["Si", 6.57, 0.99, -8.42], ["Si", 10.17, 2.64, -9.39], ["Si", 9.36, 0.88, -6.43], ["Si", 1.83, -0.88, 0.47], ["Pt", 5.55, 0.77, 1.12], ["Pt", 11.19, -8.26, -7.06], ["Pt", 8.35, 4.62, -10.03], ["Pt", 13.98, -8.17, -7.74], ["Pt", 11.17, -10.17, 1.13], ["Pt", 11.24, -4.63, -7.08], ["Pt", 8.37, -9.99, 1.83], ["Pt", 13.99, -4.5, -7.73], ["Pt", 11.17, -1.04, -7.12], ["Pt", 8.37, -6.34, 1.77], ["Pt", 13.96, -0.86, -7.75], ["Pt", 11.16, -2.76, -4.83], ["Pt", 5.61, -1.05, -1.17], ["Pt", 8.38, -2.66, -4.13], ["Pt", 8.37, -0.86, -1.84], ["Pt", 11.08, -2.94, 1.14], ["Pt", 11.14, 2.62, -7.07], ["Pt", 8.31, -2.64, 1.81], ["Pt", 13.92, 2.8, -7.74], ["Pt", 5.61, 2.6, -1.13], ["Pt", 8.32, 0.9, -4.17], ["Pt", 8.39, 2.76, -1.83], ["Pt", 11.09, 0.77, 1.13], ["Pt", 11.15, 6.23, -7.07], ["Pt", 8.33, 0.97, 1.82], ["Pt", 13.95, 6.45, -7.74], ["Pt", 11.12, 4.43, -4.78], ["Pt", 11.18, -8.36, -1.16], ["Pt", 8.34, 4.58, -4.1], ["Pt", 13.96, -8.21, -1.82], ["Pt", 11.11, 4.49, 1.14], ["Pt", 16.74, -4.77, -7.03], ["Pt", 8.35, 4.57, 1.82], ["Pt", 13.94, -8.16, 4.07], ["Pt", 16.72, -6.56, -4.76], ["Pt", 11.11, -4.61, -1.23], ["Pt", 13.91, -6.41, -4.09], ["Pt", 13.9, -4.64, -1.84], ["Pt", 16.63, -6.42, 1.12], ["Pt", 16.7, -1.0, -6.92], ["Pt", 13.72, -6.37, 1.75], ["Pt", 13.9, -4.54, 4.04], ["Pt", 16.72, -2.99, -4.77], ["Pt", 11.13, -1.03, -1.12], ["Pt", 13.95, -2.78, -4.08], ["Pt", 13.92, -0.96, -1.84], ["Pt", 16.68, -2.81, 1.14], ["Pt", 16.7, 2.58, -7.14], ["Pt", 13.89, -2.68, 1.82], ["Pt", 13.9, -0.86, 4.07], ["Pt", 11.18, 2.68, -1.09], ["Pt", 13.71, 0.95, -4.19], ["Pt", 14.1, 2.8, -1.83], ["Pt", 5.59, -6.69, -4.86], ["Pt", 11.16, 2.57, 4.75], ["Pt", 13.92, 0.96, 1.79], ["Pt", 2.83, -4.45, -1.87], ["Pt", 16.67, 4.26, -4.9], ["Pt", 11.18, 6.33, -1.15], ["Pt", 13.91, 4.71, -4.07], ["Pt", 14.05, 6.52, -1.79], ["Pt", 5.63, -2.96, -4.76], ["Pt", 11.14, 6.26, 4.74], ["Pt", 13.9, 4.66, 1.8], ["Pt", 2.83, -0.82, -1.84], ["Pt", 16.69, 8.08, -4.86], ["Pt", 16.7, -4.49, -1.14], ["Pt", 13.91, 8.25, -4.11], ["Pt", 19.51, -4.56, -1.86], ["Pt", 5.54, 0.88, -4.78], ["Pt", 5.62, -11.96, -1.12], ["Pt", 2.76, 1.02, -4.07], ["Pt", 8.41, -11.78, -1.8], ["Pt", 11.18, -10.13, -10.7], ["Pt", 19.51, -2.81, -4.11], ["Pt", 8.38, -8.27, -7.7], ["Pt", 11.17, -10.05, -4.77], ["Pt", 5.62, -8.35, -1.13], ["Pt", 8.38, -10.02, -4.07], ["Pt", 8.41, -8.13, -1.81], ["Pt", 11.1, -6.51, -10.7], ["Pt", 19.27, 0.86, -4.15], ["Pt", 8.5, -4.58, -7.76], ["Pt", 11.14, -6.43, -4.78], ["Pt", 5.62, -4.74, -1.16], ["Pt", 8.37, -6.31, -4.12], ["Pt", 8.36, -4.5, -1.84], ["Pt", 5.57, -6.52, 1.11], ["Pt", 8.36, -2.66, -10.03], ["Pt", 8.35, -0.91, -7.73], ["Pt", 5.55, -2.89, 1.12], ["Pt", 5.6, 2.79, -7.05], ["Pt", 8.36, 0.98, -10.04], ["Pt", 8.38, 2.77, -7.75]]}, "notes_on_the_results": {"doubts": ["Even with no defects, the shaken crystal's atoms ended 0.10 Å (rms) from the sites that another functional gave, so the host is unstable, or its structure depends on the functional. Its own distortion is in these values and in the perfect crystal's.", "In our other runs, in r²SCAN, this crystal distorted throughout a point defect's cell, so part of the value may come from the host's own distortion.", "In the relaxation up to 4 of a cell's atoms on sites moved by over 0.6 Å, so many of its defects may have changed their form, and the name says only how they began."]}, "run_times": ["relaxations with the learned potential PET-MAD, and not DFT, 4 runs (200 atoms): 63 to 618 s each on 4 vCPUs (AMD EPYC, Intel Xeon).", "PBEsol relaxation, in VASP, 8 runs (200 atoms): 465 to 5,997 s each on 32 vCPUs (AMD EPYC, Intel Xeon).", "r²SCAN single point with optical matrix elements, in VASP, 6 runs (200 atoms): 1,294 to 3,139 s each on 32 vCPUs (AMD EPYC, Intel Xeon).", "PBEsol single point with optical matrix elements, in VASP, 6 runs (200 atoms): 803 to 1,534 s each on 32 vCPUs (AMD EPYC, Intel Xeon).", "LDA single point with optical matrix elements, in VASP, 6 runs (200 atoms): 789 to 6,212 s each on 32 vCPUs (AMD EPYC, Intel Xeon)."]}